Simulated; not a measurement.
{"formula": "CuScO2", "space_group": "R-3m", "property": "point defect", "of": {"defect": "Cu on Sc's site"}, "method": {"name": "HSE06 supercell at one k-point, with the atoms held where r²SCAN left them after a search in PBEsol, and corrected for its size", "program": "VASP 6.6.1, with our DFT code for the band gap and the permittivities, and pydefect 0.10.1 for the correction", "known_error": "This sort of defect wasn't checked systematically, but donors' levels deeper than 0.1 eV were 0.3 eV from measured ones on average, and anion vacancies' 0.5 eV."}, "notes": ["Charges from 0 to −4 were calculated, in a supercell of 60 atoms whose images lie 9.6 Å apart. There, at one mean-value k-point, away from Γ, VASP relaxed 17 defect structures with PBEsol, and then, with r²SCAN, the best at each charge that the defect held. A relaxation stops, often at its first step in the second functional, once it is predicted to gain under 4 meV more in the first or 8 meV in the second, and that gain is counted. One that runs out of steps may have up to 50 meV left. The size correction (after Kumagai and Oba) uses a static permittivity of 8.0 to 14.8 by axis.", "Each charge's spin was chosen in PBEsol, at a k-point that splits degenerate levels, so a higher one may be the true one. Only the nearest neighbours are listed, so longer bonds may be left out.", "The remaining notes are on the crystal's structure and ground state.", "r²SCAN binds monovalent Cu in oxides too weakly against divalent Cu and the metal, by about 0.1 eV for each Cu atom in our test against measurement. So it makes Cu₂O unstable against CuO and Cu, though the real one is stable.", "r²SCAN puts Cu's and Ag's filled d levels too high, so such a compound's gap is typically 0.8 to 1.5 eV too narrow, and can close."], "caution": "Some of these results are doubtful; see the notes after them.", "values": {"host_band_gap_eV": 3.6, "stable_charges": [0, -1, -2], "further_charges_may_be_stable": true, "transition_levels": [{"charges": "0/-1", "above_valence_band_eV": null, "below_conduction_band_eV": null}, {"charges": "-1/-2", "above_valence_band_eV": 2.26, "below_conduction_band_eV": 1.34}]}, "structure": {"cell": {"a": 3.216, "c": 17.031}, "sites": [["Cu", "3a", 0, 0, 0], ["Sc", "3b", 0, 0, 0.5], ["O", "6c", 0, 0, 0.107]], "relaxed_in": "r²SCAN", "starting_structure": "a measured one from the Crystallography Open Database"}, "ground_state": {"method": "r²SCAN", "program": "our DFT code", "energy_above_hull_meV_per_atom": 12, "magnetic_order": "none"}, "notes_on_the_results": {"notes": ["VASP then ran HSE06 on four of the defect's structures and on the perfect cell, with the atoms held. Those are the states that were stable in r²SCAN or might become so, and the hybrid hasn't tested any other charge. The valence-band top is the perfect cell's highest level, moved by r²SCAN's step from its k-point to the true top, and the gap of 3.6 eV is HSE06's by our DFT code.", "A carrier is widely spread in the hybrid. In so small a cell its exchange with itself and the size correction then make its level too deep, so that isn't settled. In our tests such acceptors came out 0.15 to 0.35 eV deeper than measured.", "As the Fermi level rises through the gap, the defect's charge goes from 0 to −1, then −2. (0/−1) isn't settled, and came out 0.19 eV above the valence-band top and 3.41 eV below the conduction-band bottom. (−1/−2) lies 2.26 eV above the valence-band top and 1.34 eV below the conduction-band bottom. No positive state was found to be stable in the gap.", "Counting from the valence-band top, the study from r²SCAN's energies, in the same gap, has (0/−1) at 1.04 eV; (−1/−2) at 2.06 eV; (−2/−4) unsettled at 3.45 eV.", "At a charge of −2, it has 3 O at 2.01 Å, where Sc had 6 O at 2.12 Å (of which 3 O are now 3.08 to 3.14 Å away), and lies 1.2 Å off the site. At a charge of −1, with one unpaired electron and 73% of the atoms' spin on one Cu, it has 6 O at 2.03 to 2.35 Å, where Sc had 6 O at 2.12 Å. At a charge of 0, with two unpaired electrons and 37% of the atoms' spin on one Cu, it has 6 O at 2.10 Å, where Sc had 6 O at 2.12 Å.", "At a charge of 0, HSE06 leaves a force of 0.7 eV/Å, net of any in the perfect cell, on an atom, so that state might gain up to some tenths of an eV by relaxing. At a charge of 0 a carrier has a wide orbital, which in so small a cell gains up to 0.17 eV too much by exchange with itself, so it may be bound that much less.", "Where Cu has a partly filled d or f shell, its levels are less sure, since its structures and spins are r²SCAN's, and a hybrid too can misplace such a shell. No run was made at a positive charge, since the search stops where PBEsol shows no level of the defect's own for more holes, so such a state isn't ruled out.", "HSE06 often makes so wide a gap too narrow, by a few tenths of an eV or, in the widest, by over 2 eV, so levels may lie further from one edge or both than is given, and one just inside the true gap may be missed."]}, "run_times": {"this_property": ["Our DFT code, r²SCAN single point (4 atoms, 196 k-points): 3 s on 4 vCPUs (AMD EPYC).", "Our DFT code, HSE06 single point with band energies, 2 runs (4 atoms, 196 k-points): 7 s (bands at 1 k-point) and 23 s (bands at 3 k-points) on 16 vCPUs (AMD EPYC).", "Our DFT code, r²SCAN single point with band energies (4 atoms, 432 k-points, bands at 4 k-points): 3 s on 4 vCPUs (AMD EPYC).", "Our DFT code, r²SCAN DFPT Γ-point phonons, permittivity and Born charges with their ground state (4 atoms, 338 k-points, further k-points of its own for the field's response): 13 s on 4 vCPUs (AMD EPYC).", "pydefect, finite-size charge corrections, 24 runs: 2 to 3 s each on 4 vCPUs, summing to 54 s.", "Its runs, timed or not, include those on the perfect crystal, and the semilocal search for the defect's structures."]}}